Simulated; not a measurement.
{"formula": "AgCu4(PO4)3", "space_group": "C2/c", "property": "band gap", "method": {"name": "HSE06, without phonons or spin–orbit coupling", "program": "dft", "known_error": "In our tests on nine magnetic oxides of copper, HSE06's gap was always wider than the measured one, by 1.4 eV on average."}, "notes": ["Whether the gap is direct is judged in the zone of the magnetic cell, which is twice as large as the crystal's primitive cell and folds its bands.", "Excitations within a partly filled d shell can absorb light far below this gap.", "The remaining notes are on the crystal's structure and ground state.", "r²SCAN binds monovalent Cu in oxides too weakly against divalent Cu and the metal, by about 0.1 eV for each Cu atom in our test against measurement. So it makes Cu₂O unstable against CuO and Cu, though the real one is stable.", "r²SCAN can choose the wrong magnetic order, or give one to a crystal that really has none."], "values": {"band_gap_eV": 3.14, "gap_type": "direct", "least_direct_gap_eV": 3.14, "sizes_of_the_largest_moments_within_atomic_spheres_μB": {"Cu": 0.8}}, "structure": {"cell": {"a": 12.06, "b": 12.065, "c": 7.193, "beta": 120.03}, "sites": [["Ag", "4e", 0, 0.0166, 0.25], ["Cu", "4e", 0, 0.4941, 0.25], ["Cu", "4e", 0, 0.7377, 0.25], ["Cu", "8f", 0.2253, 0.1623, 0.6512], ["P", "4e", 0, 0.2778, 0.25], ["P", "8f", 0.2326, 0.1138, 0.1152], ["O", "8f", 0.047, 0.2076, 0.4512], ["O", "8f", 0.098, 0.3672, 0.2572], ["O", "8f", 0.1242, 0.389, 0.8371], ["O", "8f", 0.148, 0.1615, 0.8867], ["O", "8f", 0.1859, 0.0039, 0.6181], ["O", "8f", 0.2278, 0.1836, 0.2877]], "relaxed_in": "r²SCAN", "starting_structure": "a guess, made by putting other elements into another crystal's structure, and relaxing or resizing it with learned potentials"}, "ground_state": {"method": "r²SCAN", "program": "dft", "energy_above_hull_meV_per_atom": 10, "band_gap_eV": 1.08, "magnetic_order": "antiferromagnetic"}, "run_times": {"this_property": ["HSE06 single point with band energies (80 atoms, 6 k-points, bands at 2 k-points, spin-polarised): 1.7 min on 32 vCPUs (AMD EPYC)."]}}